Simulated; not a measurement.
{"formula": "Cs3BaPb2F9", "space_group": "P-3m1", "property": "effective masses", "method": {"name": "r²SCAN without spin–orbit coupling or phonons, as the bare bands' conductivity masses, averaged over each edge's carriers at 300 K", "program": "The DFT code and BoltzTraP2 26.3.1", "known_error": "Without spin–orbit coupling, masses in compounds of Tl, Pb, Bi, Po or At can be far off, and in our tests on two lead chalcogenides were about four times the measured ones or more."}, "notes": ["A carrier's mass is the harmonic mean over directions.", "The distance to the next band is the least at one k-point, among the states within 0.1 eV of the edge.", "Spin–orbit coupling on its heavy atoms can change the masses markedly.", "The remaining notes are on the crystal's structure and ground state.", "Without spin–orbit coupling, the gap in r²SCAN of a halide of Tl or Pb is typically about 10% too narrow.", "With spin–orbit coupling a gap in r²SCAN is usually too narrow, so it needn't be nearer the real one than the gap without."], "values": {"electron_mass_mₑ": 1.5, "electron_masses_by_direction_mₑ": {"in the ab plane": 1.3, "along c": 2.2}, "electron_density_of_states_mass_mₑ": 2.3, "effective_density_of_conduction_states_at_300_K_per_cm3": 9e+19, "conduction_bottom_at": "Γ", "distance_to_the_next_conduction_band_eV": 0.09, "hole_mass_mₑ": 0.86, "hole_masses_by_direction_mₑ": {"in the ab plane": 0.76, "along c": 1.1}, "hole_density_of_states_mass_mₑ": 0.81, "effective_density_of_valence_states_at_300_K_per_cm3": 1.8e+19, "valence_top_at": "Γ", "distance_to_the_next_valence_band_eV": 1.82}, "structure": {"cell": {"a": 6.879, "c": 8.705}, "sites": [["Cs", "1a", 0, 0, 0], ["Cs", "2d", "1/3", "2/3", 0.2908], ["Ba", "1b", 0, 0, 0.5], ["Pb", "2d", "1/3", "2/3", 0.8333], ["F", "3e", 0.5, 0, 0], ["F", "6i", 0.1659, 0.8341, 0.6828]], "relaxed_in": "r²SCAN", "starting_structure": "a calculated one from the Alexandria database"}, "ground_state": {"method": "r²SCAN", "program": "dft", "energy_above_hull_meV_per_atom": 40, "magnetic_order": "none"}, "run_times": {"this_property": ["r²SCAN single point with band energies, 2 runs (15 atoms, 36 k-points): 10 s (bands at 24 k-points) and 13 s (bands at 7 k-points) on 4 vCPUs (Intel Xeon).", "r²SCAN single point with band energies, 4 runs (15 atoms, 36 k-points): from 21 s (bands at 127 k-points) to 30 s (bands at 320 k-points) on 16 vCPUs (Intel Xeon), summing to 96 s.", "BoltzTraP2, band interpolation and Boltzmann transport (15 atoms, 5 bands, 375 irreducible k-points): 10 s on 4 vCPUs (AMD EPYC).", "Together these used 28 vCPU-minutes."]}}